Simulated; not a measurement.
{"formula": "Ni12IrGe3", "space_group": "P4/mmm", "property": "relaxed structure and formation energy", "method": {"name": "r²SCAN", "program": "dft", "known_error": "On magnetic metals in our tests, it missed measured formation enthalpies by 0.08 eV per atom and volumes by 2% on average. Its competing phases and elements may have used any of our builds. Put on one zero, their energies agreed within 0.13 meV per atom in nine of ten, but about one magnetic run in fifty ended in another state."}, "notes": ["A learned potential took the relaxation's first steps, and DFT finished it. No distortion of lower symmetry was looked for, except any that an order of spins or orbitals brings, so the crystal may be unstable against one.", "The values with spin–orbit coupling rest on a further run, with no atom moved and the spins started along c. All the others leave it out.", "The hull is built from a list of measured and predicted phases of these elements, in the same method. Most of those were relaxed by a learned potential and then loosely by DFT, which in a few left the potential's cell as it was.", "In our tests the cohesive energies of 22 transition metals missed by 0.4 eV per atom on average, and a compound carries its elements' errors in proportion.", "The states at the Fermi level are averaged over about 0.1 eV.", "A label such as Ni1 counts that element's sites, in the structure's order.", "The formation energy is relative to ferromagnetic fcc Ni, fcc Ir and diamond Ge.", "Our list of phases has no other structure of this formula, so none was compared.", "The magnetic orders were compared without spin–orbit coupling, which is strong on Ir, and can change which is lowest.", "r²SCAN can give a metal moments that are too large, or that the real one lacks, and can choose the wrong order."], "caution": "Some of these results are doubtful; see the notes after them.", "structure": {"cell": {"a": 3.553, "c": 14.195}, "sites": [["Ni", "1a", 0, 0, 0], ["Ni", "1b", 0, 0, 0.5], ["Ni", "2g", 0, 0, 0.2526], ["Ni", "4i", 0, 0.5, 0.1277], ["Ni", "4i", 0, 0.5, 0.3761], ["Ir", "1c", 0.5, 0.5, 0], ["Ge", "1d", 0.5, 0.5, 0.5], ["Ge", "2h", 0.5, 0.5, 0.253]], "relaxed_in": "r²SCAN", "before_relaxation": {"source": "a calculated one from the Alexandria database", "space_group": "P4/mmm", "cell": {"a": 3.591, "c": 14.348}, "sites": [["Ni", "1a", 0, 0, 0], ["Ni", "1b", 0, 0, 0.5], ["Ni", "2g", 0, 0, 0.2512], ["Ni", "4i", 0, 0.5, 0.1271], ["Ni", "4i", 0, 0.5, 0.3755], ["Ir", "1c", 0.5, 0.5, 0], ["Ge", "1d", 0.5, 0.5, 0.5], ["Ge", "2h", 0.5, 0.5, 0.2525]]}}, "values": {"formation_energy_eV_per_atom": -0.151, "energy_above_hull_meV_per_atom": 35, "cohesive_energy_eV_per_atom": 4.81, "band_gap_eV": 0.0, "states_at_fermi_level_per_eV_per_atom": 0.81, "unenhanced_sommerfeld_coefficient_mJ_per_K2_per_mol_of_atoms": 1.92, "density_g_per_cm3": 10.33, "volume_Å3_per_atom": 11.2, "magnetic_order": "ferromagnetic", "kind_of_order_is_decided_in_this_method": false, "net_moment_μB_per_formula_unit": 4.66, "formation_energy_with_spin_orbit_eV_per_atom": -0.154, "band_gap_with_spin_orbit_eV": 0.0, "states_at_fermi_level_with_spin_orbit_per_eV_per_atom": 0.85, "dimensions_of_bonding": 3, "is_polar": false, "nearest_neighbours_Å": {"Ni–Ge": 2.49, "Ni–Ni": 2.5, "Ni–Ir": 2.51}, "neighbours": {"Ni1": "4 Ir at 2.51 Å and 8 Ni at 2.54 Å [cuboctahedron]", "Ni2, Ni3 and Ni5": "8 Ni at 2.50 to 2.51 Å and 4 Ge at 2.49 to 2.51 Å [cuboctahedron]", "Ni4": "8 Ni (6 at 2.51 and 2 at 2.54 Å), 2 Ge at 2.51 Å and 2 Ir at 2.54 Å [cuboctahedron]", "Ir": "12 Ni (4 at 2.51 and 8 at 2.54 Å) [cuboctahedron]", "Ge1 and Ge2": "12 Ni at 2.49 to 2.51 Å [cuboctahedron]"}, "shortest_distances_of_other_pairs_Å": {"Ge–Ge": 3.51, "Ir–Ir": 3.55, "Ir–Ge": 3.59}, "lowest_mixture_of_other_formulas": [{"formula": "Ni3Ge", "space_group": "Pm-3m", "share_of_atoms": 0.75, "formation_energy_eV_per_atom": -0.244, "structure_is_from": "the Materials Project"}, {"formula": "NiIr", "space_group": "I4_1/amd", "share_of_atoms": 0.125, "formation_energy_eV_per_atom": -0.021, "structure_is_from": "Alexandria"}, {"formula": "Ni", "share_of_atoms": 0.125}], "energy_above_that_mixture_meV_per_atom": 35}, "notes_on_the_results": {"notes": ["The relaxed crystal is itself among the listed phases, one from Alexandria.", "The magnetic order is undecided, since the lowest states are too close to rank with confidence."]}, "run_times": {"relaxation_and_ground_state": ["The learned potential PET-OMat, first guess at the structure, which DFT may not use (16 atoms): 8 s on 4 vCPUs (Intel Xeon).", "r²SCAN single point, 13 runs (16 atoms): from 18 s (256 k-points, light settings) to 92 s (256 k-points, spin-polarised, light settings) on 4 vCPUs, summing to 9.7 min.", "r²SCAN single point, 5 runs (spin-polarised): from 29 s (16 atoms, 256 k-points, light settings) to 70 s (32 atoms, 676 k-points) on 16 vCPUs, summing to 3.5 min.", "r²SCAN relaxation (16 atoms, 256 k-points, spin-polarised, 6 steps): 22 s on 16 vCPUs (AMD EPYC).", "r²SCAN single point, 2 runs (32 atoms, 128 k-points, spin-polarised, light settings): 79 s to 4.4 min each on 16 vCPUs (AMD EPYC).", "r²SCAN single point (32 atoms, 128 k-points, spin-polarised, light settings): 6.5 min on 32 vCPUs (AMD EPYC).", "r²SCAN single point with band energies (16 atoms, 1,352 k-points, bands at 141 k-points, spin-polarised): 66 s on 16 vCPUs (AMD EPYC).", "r²SCAN single point with density of states (16 atoms, 98 k-points, 784-point k-mesh for the density of states, spin-polarised): 16 s on 16 vCPUs (AMD EPYC).", "r²SCAN+SOC single point with density of states (16 atoms, 98 k-points, 784-point k-mesh for the density of states): 84 s on 16 vCPUs (AMD EPYC).", "Together these used 7.4 vCPU-hours."]}}